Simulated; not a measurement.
{"subject": "2H-MoTe₂ with Ge on 2.08% of the Te sites (5.4×10²⁰ cm⁻³)", "series": ["Dopants on 2.08% of the Te sites of 2H-MoTe₂ (5.4×10²⁰ cm⁻³)", "Ge on Te in 2H-MoTe₂"], "host": {"name": "2H-MoTe₂", "space_group": "P6_3/mmc", "conventional_vectors_ang": {"a": [3.542, 0.0, 0.0], "b": [-1.771, 3.068, 0.0], "c": [0.0, 0.0, 14.181]}, "about": "Its lattice was relaxed beforehand in our DFT code, with r²SCAN+rVV10. It's the bulk layered crystal, and not a monolayer. Where the cell has several layers, only one holds a dopant.", "conduction_edge_at": "0.58 of the way from Γ to K", "valence_edge_at": "Γ"}, "cell": {"about": "One neutral dopant in a periodic cell with the undoped lattice, so the dopants form an ordered array, all of them substitutional, with no pairs, clusters or compensating defects. It doesn't show whether so much can be dissolved, or how much of it would be active in a real sample. In particular, one neutral dopant can't form a negative DX centre by taking another's electron.", "formula": "Mo24Te47Ge", "nearest_dopants_apart_ang": 12.3, "vectors_ang": [[0.0, 12.271, 0.0], [-10.627, 6.135, 0.0], [0.0, 0.0, 14.181]]}, "structure": {"method": "r²SCAN+rVV10 in VASP 6.6.1 (our patched build), on a k-mesh of 3×3×3, through Γ, with our own optimiser. PBEsol first relaxed 6 starts with no symmetry in a cell of 72 atoms: the dopant on its site, with its neighbours moved out or in, with a bond broken in either of two ways, and shaken. r²SCAN+rVV10 then relaxed the lowest few there, each with the symmetry that it nearly had, and the best once more with no symmetry and a bond stretched. A form with less symmetry is taken only if it's lower by about 0.03 eV. In r²SCAN+rVV10, a dopant whose valence differs from the replaced atom's began with a moment, and unless one is given lost it, or was lower without it. A hybrid's own relaxation, which wasn't run, might trap a carrier that this leaves free.", "site": "Te site, beside 3 Mo", "point_group": "3m", "keeps_the_site's_symmetry": true, "dopant's_move_ang": 0.69, "bonds_ang": ["Mo 2.510", "Mo 2.510", "Mo 2.510", "Te 2.763"], "the_replaced_atom's_bonds_ang": ["Mo 2.722", "Mo 2.722", "Mo 2.722"], "atoms_near_the_dopant_ang": ["Ge 0.000 0.000 0.000", "Mo 0.000 2.242 1.129", "Mo -1.942 -1.121 1.129", "Mo 1.942 -1.121 1.129", "Te 0.000 0.000 2.763", "Te -1.767 3.061 -0.734", "Te 3.535 0.000 -0.734", "Te 1.767 3.061 -0.734", "Te -1.767 -3.061 -0.734", "Te -3.535 0.000 -0.734", "Te 1.767 -3.061 -0.734", "Mo 3.467 2.002 1.098", "Mo 0.000 -4.004 1.098", "Mo -3.467 2.002 1.098"]}, "lattice_strain": {"method": "r²SCAN+rVV10 in VASP 6.6.1 (our patched build): the doped cell's stress, less the undoped cell's and corrected for the plane waves' cutoff and the forces left on its atoms, over the host's stiffness. This is the strain that would free the cell, to first order, averaged over the dopant's orientations. It includes the free carriers' own effect. The bands below are at the undoped lattice, and the gap's further change is the undoped host's under this strain, in r²SCAN+rVV10.", "known_error": "Against measured lattices, for 17 dopants in Si, Ge, diamond, GaAs, GaSb and two oxides, the median error in the strain over the dopants' density was 0.25 Å³, or 9%, with every sign right, which passed our check. In those oxides, Nb's in SrTiO₃ was 1% too large, and Sn's in In₂O₃ 37% too small. It has no layered host.", "mean_linear_strain_percent": 0.009, "by_axis_percent": {"across c": 0.112, "along c": -0.198}, "linear_strain_over_the_dopants'_density_ang3": 0.16, "gap's_further_change_eV": -0.013}, "bands": {"method": "Each method is a self-consistent run in VASP 6.6.1 (our patched build) on the structure above, with a Gaussian smearing of 0.08 eV and no spin–orbit coupling. Our own script unfolds its orbitals by projecting them on the host's Bloch states. A doped cell's band edge is where most of the weight of the host's edge state has gone, so the dopant's own states may lie in the gap beyond it. Where the dopant splits degenerate states, an edge or valley is the mean of those that fold onto one k-point of the cell. Changes are from the same cell with no dopant, and an edge's own shift is against the mean potential at the cores of the host's atoms beyond the dopant's neighbours. A share on an atom is that of the weight within all the atoms' spheres. Carriers count as free where over half of their orbital (or 35%, if that gives a whole number of them) lies on the host's few states nearest the edge, or nearly all on its nearest dozen, and the edge itself holds some. Two filled orbitals that share one such state evenly count as one. The plane waves reach 430 eV, with the PAW files Ge_d_GW, Mo_sv and Te_GW.", "known_error": "Which of a dopant's carriers are bound, and its own levels, weren't checked against measurements, and one dopant in a cell can't be a mixture of charge states. Mo on 6.25% of In₂O₃'s In sites has no free electrons here in HSE06, though measured Mo-doped films have 2 to 5×10²⁰ cm⁻³. In our tests on F in ZnO and Al in Si, a cutoff of 620 eV with finer grids moved the meta-GGAs' change of gap, Fermi level and mass by at most 1%. For Al in 54 atoms of Si, a finer k-mesh moved HSE06's by 3%, 1% and under 1%. The array's shape matters. For 147 dopants in two shapes of cell, scaled to one concentration, r²SCAN's change of gap differed by a median of 0.012 eV (28% of it), and for one in ten by over 0.04 eV, or more than its own size.", "r²SCAN, a meta-GGA": {"k_mesh": "5×5×5, through Γ", "spin": "It was run without spin.", "outcome": "It gives no free carriers.", "undoped_gap_eV": 0.878, "gap_change_eV": 0.022, "conduction_edge": {"shift_eV": 0.002, "weight_kept_percent": 92, "on_the_dopant_percent": 0.5, "split_between": [{"shift_eV": -0.015, "weight_percent": 76}, {"shift_eV": 0.052, "weight_percent": 13}]}, "valence_edge": {"shift_eV": -0.02, "weight_kept_percent": 94, "on_the_dopant_percent": 0.2}, "gap_between_the_cell's_filled_and_empty_bands_at_the_k_points_run_eV": 0.883, "next_valleys": [{"band": "conduction", "at": "K", "from_the_edge_when_undoped_eV": 0.139, "change_eV": 0.003}, {"band": "valence", "at": "K", "from_the_edge_when_undoped_eV": 0.071, "change_eV": 0.002}], "valence_band_at_the_level_that_one_hole_for_each_dopant_would_reach": {"slope_over_the_undoped_band's": 0.73, "at_each_pair_of_k_points": [0.74, 0.72], "with_only_the_seven_nearest_put_down_to_the_array": 0.67, "with_the_array's_own_slowing": 0.64, "weight_kept_percent": 75, "on_the_dopant_percent": 0.7, "mostly_in_its_shell": "p", "on_the_replaced_atom_when_undoped_percent": 0.6}}, "TASK, a meta-GGA made for band gaps": {"k_mesh": "5×5×5, through Γ", "spin": "It was run without spin.", "outcome": "It gives no free carriers.", "undoped_gap_eV": 1.085, "gap_change_eV": 0.006, "conduction_edge": {"shift_eV": -0.015, "weight_kept_percent": 87, "on_the_dopant_percent": 0.7, "split_between": [{"shift_eV": -0.031, "weight_percent": 69}, {"shift_eV": 0.033, "weight_percent": 17}]}, "valence_edge": {"shift_eV": -0.021, "weight_kept_percent": 95, "on_the_dopant_percent": 0.2}, "gap_between_the_cell's_filled_and_empty_bands_at_the_k_points_run_eV": 1.075, "next_valleys": [{"band": "conduction", "at": "K", "from_the_edge_when_undoped_eV": 0.027, "change_eV": 0.023}, {"band": "valence", "at": "K", "from_the_edge_when_undoped_eV": 0.04, "change_eV": 0.005}], "valence_band_at_the_level_that_one_hole_for_each_dopant_would_reach": {"slope_over_the_undoped_band's": 0.68, "at_each_pair_of_k_points": [0.69, 0.67], "with_only_the_seven_nearest_put_down_to_the_array": 0.62, "with_the_array's_own_slowing": 0.6, "weight_kept_percent": 69, "on_the_dopant_percent": 0.8, "mostly_in_its_shell": "p", "on_the_replaced_atom_when_undoped_percent": 0.6}}, "LAK, a meta-GGA made for gaps and bonding": {"k_mesh": "5×5×5, through Γ", "spin": "It was run without spin.", "outcome": "It gives no free carriers.", "undoped_gap_eV": 0.941, "gap_change_eV": 0.025, "conduction_edge": {"shift_eV": 0.003, "weight_kept_percent": 92, "on_the_dopant_percent": 0.6, "split_between": [{"shift_eV": -0.011, "weight_percent": 80}, {"shift_eV": 0.057, "weight_percent": 10}]}, "valence_edge": {"shift_eV": -0.021, "weight_kept_percent": 94, "on_the_dopant_percent": 0.2}, "gap_between_the_cell's_filled_and_empty_bands_at_the_k_points_run_eV": 0.949, "next_valleys": [{"band": "conduction", "at": "K", "from_the_edge_when_undoped_eV": 0.172, "change_eV": -0.002}, {"band": "valence", "at": "K", "from_the_edge_when_undoped_eV": 0.025, "change_eV": 0.002}], "valence_band_at_the_level_that_one_hole_for_each_dopant_would_reach": {"slope_over_the_undoped_band's": 0.66, "at_each_pair_of_k_points": [0.68, 0.65], "with_only_the_seven_nearest_put_down_to_the_array": 0.6, "with_the_array's_own_slowing": 0.57, "weight_kept_percent": 65, "on_the_dopant_percent": 0.7, "mostly_in_its_shell": "p", "on_the_replaced_atom_when_undoped_percent": 0.6}}, "no_result": {"HSE06": "It wasn't run in this cell."}, "agreement": "The methods agree on the number of free carriers. At the undoped lattice the gap widens in r²SCAN and LAK, and changes by no more than 0.01 eV in TASK."}, "run_times": ["PBEsol relaxation of a doped cell in VASP, 6 runs (72 atoms): 705 to 1,363 s each on 16 vCPUs (AMD EPYC, Intel Xeon).", "r²SCAN+rVV10 relaxation of a doped cell in VASP, 2 runs (72 atoms): 2,633 to 4,727 s each on 32 vCPUs (AMD EPYC).", "r²SCAN bands of the doped cell in VASP (72 atoms): 5,355 s on 32 vCPUs (Intel Xeon).", "r²SCAN+rVV10 stress of the doped cell in VASP (72 atoms): 5,672 s on 32 vCPUs (AMD EPYC).", "r²SCAN+rVV10 stress of the undoped cell in VASP (72 atoms): 2,732 s on 32 vCPUs (Intel Xeon).", "r²SCAN bands of the undoped cell in VASP (72 atoms): 1,802 s on 32 vCPUs (AMD EPYC).", "TASK bands of the doped cell in VASP (72 atoms): 2,458 s on 32 vCPUs (AMD EPYC).", "TASK bands of the undoped cell in VASP (72 atoms): 1,801 s on 32 vCPUs (AMD EPYC).", "LAK bands of the doped cell in VASP (72 atoms): 3,171 s on 32 vCPUs (Intel Xeon).", "LAK bands of the undoped cell in VASP (72 atoms): 3,032 s on 32 vCPUs (Intel Xeon)."]}